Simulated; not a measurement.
{"formula": "Na2SrZn2O4", "space_group": "C2/m", "property": "refractive index and optical absorption", "method": {"name": "r²SCAN by independent particles, moved to HSE06's gap, without excitons, local fields, phonons or spin–orbit coupling", "program": "dft", "known_error": "In our tests on 54 crystals with direct gaps over 1.2 eV, it missed the refractive index measured below the gap by 3% on average, while Abbe numbers were about a quarter too high, and absorption near the edge was often only half the measured."}, "notes": ["The onsets share the error of HSE06's gap. In our tests on 31 oxides and halides of Zn, Cd, Ga, In, Ge, Sn or Sb, HSE06's gap was nearly always narrower than the measured one, by 0.55 eV on average.", "The remaining notes are on the crystal's structure and ground state.", "The gap of an oxide of Zn, Cd, In or tetravalent Sn in r²SCAN is often half the real one."], "values": {"refractive_index_at_long_wavelengths": 1.77, "electronic_permittivity": 3.15, "refractive_index_at_589_nm": 1.82, "refractive_index_at_589_nm_by_polarisation": {"at 20° from a": 1.76, "along b": 1.8, "at 56° from c": 1.9}, "birefringence_at_long_wavelengths": 0.125, "birefringence_at_589_nm": 0.133, "abbe_number": 22, "onset_of_direct_absorption_at_1_per_μm_eV": 3.41, "onset_above_band_gap_eV": 0.12, "onset_of_direct_absorption_at_10_per_μm_eV": 4.35, "direct_absorption_at_589_nm_per_μm": 0, "efficiency_of_an_ideal_solar_cell_0.5_μm_thick_by_direct_absorption_percent": 1.6}, "structure": {"cell": {"a": 11.215, "b": 3.436, "c": 8.399, "beta": 126.31}, "sites": [["Na", "4i", 0.1781, 0, 0.7886], ["Sr", "2a", 0, 0, 0], ["Zn", "4i", 0.3694, 0, 0.6229], ["O", "4i", 0.2316, 0, 0.3412], ["O", "4i", 0.4336, 0, 0.149]], "relaxed_in": "r²SCAN", "starting_structure": "a calculated one from the Alexandria database"}, "ground_state": {"method": "r²SCAN", "program": "dft", "energy_above_hull_meV_per_atom": 47, "magnetic_order": "none"}, "notes_on_the_results": {"notes": ["Every transition is moved up by 1.08 eV, which makes the least direct gap 3.36 eV, as in HSE06. The band gap in HSE06 is 3.30 eV, and without phonons nothing is absorbed between the two.", "The transition across r²SCAN's least direct gap, at Γ, is weak: its Kane energy 2|p|²/m is 0.95 eV, as a mean over polarisations. The first transition at that point whose mean Kane energy is 1 eV or more lies 0.65 eV higher.", "Some polarisation reaches 1 per μm at 3.37 eV, and at 3.94 eV all of them do, a spread of 0.58 eV. The first polarisation lies at 23° from a and the last at 54° from c, 85° apart.", "Up to 10 eV, the mean ε₂, smoothed by 0.1 eV, has a peak of 3.4 at 8.4 eV."]}, "run_times": {"this_property": ["HSE06 single point with band energies (9 atoms, 81 k-points, bands at 7 k-points): 17 s on 16 vCPUs (Intel Xeon).", "r²SCAN single point with independent-particle optics (9 atoms, 135 k-points, 72 bands, k·p interpolation between the k-points): 40 s on 4 vCPUs (Intel Xeon).", "r²SCAN single point with independent-particle optics (9 atoms, 135 k-points, 1 k-point for the optics, 19 empty bands): 17 s on 4 vCPUs (Intel Xeon).", "Together these used 8.3 vCPU-minutes."]}}